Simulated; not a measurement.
{"formula": "BaP2TeO8", "space_group": "C2/m", "property": "elastic stiffness", "method": {"name": "r²SCAN, from the stresses under strains of about 1% with the atoms relaxed, at 0 K", "program": "dft", "known_error": "In our tests of r²SCAN on semiconductors and insulators without moments, the bulk modulus was typically 6% from the measured one (167 crystals), and the shear modulus 4%, mostly too high (57)."}, "notes": ["The constants are the independent ones, in Voigt's notation, with x along a and y in the plane of a and b.", "The first three moduli are a polycrystal's, as Hill's means of Reuss's and Voigt's bounds, and they give the sound speeds and the Debye temperature. The hydrostatic bulk modulus is a single crystal's, in the limit of zero pressure. The minimum conductivity is Cahill's estimate of what vibrations alone would carry in the same solid fully disordered, at high temperature, and isn't the crystal's.", "An elastically stable crystal can still have unstable vibrations.", "The values leave out spin–orbit coupling.", "The remaining notes are on the crystal's structure and ground state.", "The gap in r²SCAN is typically 20 to 30% too narrow, by our tests.", "With spin–orbit coupling a gap in r²SCAN is usually too narrow, so it needn't be nearer the real one than the gap without."], "caution": "Some of these results are doubtful; see the notes after them.", "values": {"bulk_modulus_GPa": 55.8, "shear_modulus_GPa": 29.8, "young_modulus_GPa": 75.9, "poisson_ratio": 0.27, "elastically_stable": true, "elastic_constants_GPa": {"C11": 65.9, "C12": 31.8, "C13": 21.7, "C22": 156, "C23": 66.9, "C33": 119, "C44": 36.2, "C55": 31.6, "C66": 23.9, "C15": -10.1, "C25": -14.0, "C35": -14.0, "C46": -14.4}, "density_g_per_cm3": 4.21, "hydrostatic_bulk_modulus_GPa": 47.1, "bulk_modulus_bounds_GPa": [47.1, 64.6], "shear_modulus_bounds_GPa": [26.6, 33.0], "universal_anisotropy_index": 1.6, "bulk_over_shear_modulus": 1.87, "young_moduli_along_x_y_z_GPa": [57.3, 112, 87.2], "linear_compressibilities_along_x_y_z_per_TPa": [13.6, 1.84, 5.83], "longitudinal_sound_speed_km_per_s": 4.77, "transverse_sound_speed_km_per_s": 2.66, "mean_sound_speed_km_per_s": 2.96, "debye_temperature_K": 358, "minimum_lattice_thermal_conductivity_W_per_m_K": 0.92}, "structure": {"cell": {"a": 8.267, "b": 5.357, "c": 8.134, "beta": 94.53}, "sites": [["Ba", "2a", 0, 0, 0], ["P", "4i", 0.3751, 0, 0.7181], ["Te", "2c", 0, 0, 0.5], ["O", "4i", 0.2522, 0, 0.5657], ["O", "4i", 0.3077, 0, 0.8853], ["O", "8j", 0.0164, 0.2635, 0.2957]], "relaxed_in": "r²SCAN", "starting_structure": "a calculated one from the Open Quantum Materials Database"}, "ground_state": {"method": "r²SCAN", "program": "dft", "energy_above_hull_meV_per_atom": 49, "magnetic_order": "none"}, "notes_on_the_results": {"notes": ["The crystal is so anisotropic that its polycrystal's bulk modulus, and what follows from that, is only a rough guide."]}, "run_times": {"this_property": ["r²SCAN relaxation in a fixed cell for the elastic constants, 9 runs (12 atoms, 108 k-points): from 8 s (4 steps) to 19 s (7 steps) on 16 vCPUs (AMD EPYC), summing to 2.0 min."]}}